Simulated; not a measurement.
{"formula": "ThB6", "space_group": "Pm-3m", "property": "Seebeck coefficient against doping and temperature", "of": {"carriers": "holes"}, "method": {"name": "Boltzmann equation at a constant relaxation time, on r²SCAN's bands with spin–orbit coupling", "program": "The DFT code and BoltzTraP2 26.3.1", "known_error": "In our tests on six undoped semimetals at 300 K, it had the wrong sign in four, and missed the measured coefficients by 9 to 177 μV/K. In later tests with the DFT code on ScAs and WSi₂, whose bands overlap by over 1 eV, it had the right signs, and missed their small coefficients by up to 7 μV/K. Our only test on a doped crystal whose bands overlap by over 0.1 eV in r²SCAN was Cu₃SbSe₄, which is really a semiconductor, and there it missed measured coefficients by up to 340 μV/K."}, "notes": ["Each mass is that of one parabolic band with as many holes and the same conductivity or Seebeck coefficient. Those are of the holes alone, and count the undoped crystal's own among them.", "While one sign of carrier conducts, the coefficient depends on how the relaxation time changes with energy, and not on its length. The second set of values has scattering in proportion to the density of states, which in doped crystals missed measurements by more, nearly always falling short, and sometimes had the wrong sign. Among undoped semimetals it had the measured sign in CoSi, NbP, NbAs, TaAs and ScAs, but on r²SCAN's bands not in Fe₂VAl.", "Doping only moves the Fermi level in the static crystal's bands, which is crude at 10²¹ per cm³. Phonon drag and polarons are left out, and whether the crystal can be so doped or so heated isn't calculated."], "caution": "Some of these results are doubtful; see the notes after them.", "structure": {"cell": {"a": 4.108}, "sites": [["Th", "1a", 0, 0, 0], ["B", "6f", 0.1976, 0.5, 0.5]], "relaxed_in": "r²SCAN", "starting_structure": "a calculated one from the Materials Project"}, "values": {"net_doping_per_cm3": [1e+18, 1e+19, 1e+20, 1e+21], "seebeck_coefficient_microvolt_per_K": {"300 K": [-1, -1, -1, -1], "600 K": [-2, -2, -2, -2], "900 K": [-3, -3, -3, -4]}, "seebeck_coefficient_with_scattering_by_density_of_states_microvolt_per_K": {"300 K": [6, 6, 6, 5], "600 K": [11, 11, 11, 10], "900 K": [17, 17, 16, 15]}, "conductivity_over_relaxation_time_1e18_per_ohm_m_s": {"300 K": [850, 850, 850, 850], "600 K": [850, 850, 850, 840], "900 K": [840, 840, 840, 840]}, "undoped_seebeck_coefficient_microvolt_per_K": {"300 K": -1, "600 K": -2, "900 K": -3}, "undoped_seebeck_coefficient_with_scattering_by_density_of_states_microvolt_per_K": {"300 K": 6, "600 K": 11, "900 K": 17}, "undoped_conductivity_over_relaxation_time_1e18_per_ohm_m_s": {"300 K": 850, "600 K": 850, "900 K": 840}, "undoped_carriers_of_each_sign_per_cm3": {"300 K": 6.2e+21, "600 K": 6.2e+21, "900 K": 6.3e+21}, "fermi_level_below_the_valence_band_top_eV": {"300 K": [1.24, 1.24, 1.25, 1.29], "600 K": [1.25, 1.25, 1.25, 1.29], "900 K": [1.25, 1.25, 1.25, 1.3]}, "conductivity_mass_in_electron_masses": {"300 K": [0.56, 0.56, 0.56, 0.57], "600 K": [0.56, 0.57, 0.57, 0.57], "900 K": [0.57, 0.57, 0.57, 0.57]}, "seebeck_mass_in_electron_masses": {"300 K": [0.91, 0.91, 0.91, 0.89], "600 K": [0.9, 0.9, 0.9, 0.88], "900 K": [0.88, 0.88, 0.88, 0.86]}, "overlap_of_these_bands_eV": 2.11}, "ground_state": {"method": "r²SCAN", "program": "dft", "energy_above_hull_meV_per_atom": 0, "magnetic_order": "none"}, "notes_on_the_results": {"notes": ["The undoped crystal's own electrons and holes change the coefficient by 10 μV/K or more up to 10²¹ per cm³ at 300 K, up to 10²¹ at 600 K and up to 10²¹ at 900 K, and the second set's often at heavier doping and lower temperature too. Those values, of which some even have their sign reversed, hang on the overlap, and on giving electrons and holes the same relaxation time. r²SCAN can close a real gap.", "The bands have an overlap of 2.11 eV, against an overlap of 2.17 eV without spin–orbit coupling. A narrow gap or an overlap can change much with the method, and these results with it. r²SCAN puts empty f bands too low and filled ones too high, so these results would be unreliable if the narrow f bands of Th lay near a band edge, which this calculation doesn't tell.", "Within 0.3 eV of their top, the valence bands have maxima at a point near k = (0.42, 0.42, 0.42) (8 valleys). Here k is in the reciprocal axes of the conventional cell. Valleys with a barrier of under 15 meV between them count as one.", "BoltzTraP2 interpolated the bands from 719 k-points that symmetry leaves distinct, and misses further points in and around the overlap by about 10 meV.", "If the real crystal has a gap, even HSE06 may leave it too narrow or closed, since the structure was relaxed without one, which can move the bonds that set it.", "The undoped values hang on the overlap, and the coefficient above all on the assumption that electrons and holes have the same relaxation time. At 300, 600 and 900 K the two sets disagree even in its sign, so the bands alone don't settle it.", "No doping that was calculated gives the coefficient the carriers' own sign, so they have no power factor."]}, "run_times": {"this_property": ["r²SCAN+SOC single point with band energies, 4 runs (7 atoms, 686 k-points): from 5 s (bands at 35 k-points) to 9 s (bands at 249 k-points) on 16 vCPUs (AMD EPYC), summing to 30 s.", "BoltzTraP2, band interpolation and Boltzmann transport (7 atoms, 8 bands, 719 irreducible k-points): 46 s on 4 vCPUs (AMD EPYC).", "BoltzTraP2, band interpolation and search for valleys (7 atoms, 8 bands, 719 irreducible k-points): 40 s on 4 vCPUs (AMD EPYC).", "Together these used 14 vCPU-minutes."]}}